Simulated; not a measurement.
{"formula": "Zr2V6Sb9", "space_group": "P4/nmm", "property": "Bader charges", "method": {"name": "r²SCAN, with Bader's analysis of the density", "program": "our DFT code", "known_error": "In our tests on over 100 crystals, our DFT code's and VASP's mean charges of an element differed by 0.01 e in the median, and by about 0.3 e at most, in perchlorates, where our DFT code's match a calculation with all the electrons."}, "notes": ["Sites are numbered by element in the order of the structure's list, and are given only where an element's atoms differ by 0.05 e or more.", "A Bader charge is not an oxidation state: in a salt it's usually smaller, and in an alloy it also counts how the atoms share the space.", "Our own script averages the atoms' charges, and gives any maximum of the density on a bond between two like atoms of a non-metal or metalloid to those atoms.", "Electrons between the atoms, as in an electride, count as an atom's unless the density has a maximum there.", "The values leave out spin–orbit coupling.", "The remaining notes are on the crystal's structure and ground state.", "r²SCAN can give a metal moments that are too large, or that the real one lacks, and can choose the wrong order.", "r²SCAN's large moments on V made several metals' volumes over 5% too large in our tests."], "caution": "The crystal's structure or ground state is in some doubt; see the notes after the results.", "structure": {"origin_choice": 2, "cell": {"a": 9.881, "c": 7.237}, "sites": [["Zr", "2c", 0.25, 0.25, 0.088], ["Zr", "2c", 0.25, 0.25, 0.5927], ["V", "4d", 0, 0, 0], ["V", "8i", 0.25, 0.6076, 0.1698], ["Sb", "2b", 0.75, 0.25, 0.5], ["Sb", "8i", 0.25, 0.0001, 0.8236], ["Sb", "8j", 0.0787, 0.0787, 0.3519]], "relaxed_in": "r²SCAN", "starting_structure": "a calculated one from the Materials Project"}, "values": {"mean_charges_e": {"Zr": 1.41, "V": 0.78, "Sb": -0.83}, "charges_of_unlike_sites_e": {"Sb1": -0.57, "Sb2": -0.99, "Sb3": -0.74}, "mean_basin_volumes_Å3": {"Zr": 15.7, "V": 12.4, "Sb": 27.5}}, "ground_state": {"method": "r²SCAN", "program": "our DFT code", "energy_above_hull_meV_per_atom": 56, "magnetic_order": "antiferromagnetic"}, "notes_on_the_results": {"notes": ["The remaining notes are on the crystal's structure and ground state.", "A non-collinear magnetic order, of which none was calculated, is likely to be lower.", "In its magnetic order, a distortion strains the crystal by up to 0.6% and shifts atoms by up to 0.06 Å, which is averaged out in the structure that is given."]}, "run_times": {"this_property": ["Our DFT code, r²SCAN single point with Bader charges (34 atoms, 128 k-points, spin-polarised): 9.5 min on 16 vCPUs (AMD EPYC)."]}}